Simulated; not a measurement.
{"formula": "Tl3La2USe6", "space_group": "C2/m", "property": "magnetic ordering temperature, exchange couplings and magnons", "method": {"name": "r²SCAN+rVV10 fit to collinear orders' energies, with a classical Monte Carlo", "program": "The DFT code and UppASD 6.0.2", "known_error": "Our tests had too few crystals with such spins to give its error."}, "notes": ["These values belong to the calculated collinear order, which may well not be the real one, and another order would have others.", "The couplings are from the energies of collinear orders, with the relaxed crystal held. 10 runs were made, in cells of up to 24 atoms. The k-meshes have 30 to 32 points.", "The Curie–Weiss temperature is much rougher than an ordering temperature, and can have the wrong sign where couplings compete.", "With the same couplings, quantum spins S would have mean-field and Curie–Weiss temperatures (S + 1)/S times as large as these classical ones.", "The remaining notes are on the crystal's structure and ground state.", "A partly filled 5f shell has several states in r²SCAN, and a calculation can end in one that is up to 0.1 eV per atom above the lowest, with another gap and another ranking of the magnetic orders.", "The ground state's moments on uranium are the spins alone, without the orbital moments that spin–orbit coupling brings. The real moments on uranium, and their order, may be quite different, or they may vanish.", "r²SCAN puts the filled 5f levels of uranium too high and the empty ones too low, so the real gap may be much wider than r²SCAN's.", "r²SCAN+rVV10 can choose the wrong magnetic order, or give one to a crystal that really has none."], "caution": "Some of these results are doubtful; see the notes after them.", "values": {"neel_temperature_K": null}, "structure": {"cell": {"a": 7.524, "b": 13.029, "c": 8.036, "beta": 108.18}, "sites": [["Tl", "2a", 0, 0, 0], ["Tl", "4g", 0, 0.3324, 0], ["La", "4h", 0, 0.1666, 0.5], ["U", "2d", 0, 0.5, 0.5], ["Se", "4i", 0.2449, 0, 0.7151], ["Se", "8j", 0.2345, 0.3366, 0.7131]], "relaxed_in": "r²SCAN+rVV10", "starting_structure": "a calculated one from the Alexandria database"}, "ground_state": {"method": "r²SCAN+rVV10", "program": "dft", "energy_above_hull_meV_per_atom": 19, "magnetic_order": "antiferromagnetic"}, "notes_on_the_results": {"notes": ["Those differ slightly, which adds to the error of any difference between the runs, and can by itself fail a check.", "The fit is too poor for any of the figures below to be given as a value. Such a misfit comes from couplings of more than two spins, from orbitals that are filled differently in different orders, or from longer couplings than could be fitted.", "They are fitted to E = −Σ J e·e over pairs of unit vectors, so a positive J favours parallel spins. There are 4 couplings, out to 9.1 Å, which take in those of longer bonds. Of the couplings, 2 are too small to tell from none, and taken as none. The fit misses the energies by 0.22 meV per spin, where those energies span 1.6 meV per spin. The spins are U 3.0 μB, by the orders' net moments. Spin–orbit coupling is left out, and the functional describes the f moments of U badly, so what follows may be far from the truth.", "The chief couplings in meV, each with the first atom's number of such neighbours and how their spins lie: U–U −0.19 (4 at 7.52 Å, half opposed), −0.29 (2 at 9.14 Å, opposed).", "All of one atom's couplings add up to: U +0.58 meV. In such a sum each counts as positive where it favours this order. In the model, parallel spins lie 0.96 meV per spin above this order, with the structure held.", "Cooled in UppASD, the model ends in another collinear order, 0.38 meV per spin below this order. That gain is 56.5% of the cooled state's energy. In that state the U–U pairs at 7.52 Å that are parallel in this order have a mean cosine of −1.00. The gain is under twice what the fit misses its own energies by, so it doesn't show which state is really lower.", "In a classical Monte Carlo (UppASD) the cooled state orders at 3.7 K, against 5.2 K in mean field. That state isn't the collinear order that was calculated. The order's stiffness depends on distant couplings, which stand in for all longer ones, so the Monte Carlo's figure is rough. The Curie–Weiss temperature is −5.2 K for these classical spins.", "The remaining notes are on the crystal's structure and ground state.", "The ground state's band edges weren't searched for again with spin–orbit coupling, so its gap with that may be too wide."]}, "run_times": {"this_property": ["r²SCAN+rVV10 single point, 4 runs (24 atoms, 32 k-points, spin-polarised): 52 to 79 s each on 16 vCPUs (Intel Xeon), summing to 4.5 min.", "r²SCAN+rVV10 single point, 6 runs (24 atoms, spin-polarised): from 86 s to 4.9 min (both of those: 32 k-points) on 16 vCPUs (Intel Xeon), summing to 16 min.", "UppASD, classical Heisenberg Monte Carlo temperature scan with the model's ground state (2 spins and 6 couplings per cell, supercells of some thousands of spins): 21 s on 16 vCPUs (AMD EPYC).", "Together these used 5.5 vCPU-hours."]}}